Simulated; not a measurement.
{"formula": "Mg2NbPt3Sb3", "space_group": "Cc", "property": "relaxed structure and formation energy", "method": {"name": "r²SCAN", "program": "our DFT code", "known_error": "On compounds other than oxides and halides in our tests, it missed measured formation enthalpies by 0.06 eV per atom and volumes by 1.6% on average. Its competing phases and elements may have used any of our builds. Put on one zero, their energies agreed within 0.13 meV per atom in nine of ten, but about one magnetic run in fifty ended in another state."}, "notes": ["A learned potential took the relaxation's first steps, and DFT finished it. No distortion of lower symmetry was looked for, except any that an order of spins or orbitals brings, so the crystal may be unstable against one.", "The values with spin–orbit coupling rest on a further run, with no atom moved. All the others leave it out. In our tests on six compounds, our DFT code and VASP differed by 0.01 eV per atom on average in the coupling's effect on the formation energy.", "The hull is built from a list of measured and predicted phases of these elements, in the same method. Most of those were relaxed by a learned potential and then loosely by DFT, which in a few left the potential's cell as it was.", "In our tests the cohesive energies of 22 transition metals missed by 0.4 eV per atom on average, and a compound carries its elements' errors in proportion.", "A label such as Mg1 counts that element's sites, in the structure's order.", "Our list of phases has no other structure of this formula, so none was compared.", "With spin–orbit coupling a gap in r²SCAN is usually too narrow, so it needn't be nearer the real one than the gap without."], "caution": "Some of these results are doubtful; see the notes after them.", "values": {"formation_energy_eV_per_atom": -0.767, "energy_above_hull_meV_per_atom": 0, "cohesive_energy_eV_per_atom": 4.6, "band_gap_eV": 0.51, "gap_is_direct": true, "least_direct_gap_eV": 0.51, "density_g_per_cm3": 9.74, "volume_Å3_per_atom": 20.68, "magnetic_order": "none", "formation_energy_with_spin_orbit_eV_per_atom": -0.751, "band_gap_with_spin_orbit_eV": 0.39, "least_direct_gap_with_spin_orbit_eV": 0.39, "dimensions_of_bonding": 3, "is_polar": true, "nearest_neighbours_Å": {"Nb–Pt": 2.61, "Pt–Sb": 2.7, "Mg–Pt": 2.74}, "neighbours": {"Mg1 and Mg2": "4 Pt at 2.74 to 2.82 Å and 6 Sb at 3.06 to 3.16 Å", "Nb": "4 Pt at 2.61 to 2.66 Å and 6 Sb at 3.11 to 3.24 Å", "Pt1 and Pt2": "1 Nb at 2.61 to 2.62 Å, 4 Sb at 2.70 to 2.74 Å and 3 Mg at 2.74 to 2.77 Å", "Pt3": "2 Nb at 2.63 and 2.66 Å, 4 Sb at 2.71 to 2.77 Å and 2 Mg at 2.80 and 2.82 Å", "Sb1, Sb2 and Sb3": "4 Pt at 2.70 to 2.77 Å, 4 Mg at 3.06 to 3.16 Å and 2 Nb at 3.11 to 3.24 Å"}, "lowest_mixture_of_other_formulas": [{"formula": "MgPtSb", "space_group": "F-43m", "share_of_atoms": 0.667, "formation_energy_eV_per_atom": -0.787, "structure_is_from": "the Materials Project"}, {"formula": "NbPt", "space_group": "P4/mmm", "share_of_atoms": 0.143, "formation_energy_eV_per_atom": -0.71, "structure_is_by_analogy": true}, {"formula": "PtSb2", "space_group": "Pa-3", "share_of_atoms": 0.119, "formation_energy_eV_per_atom": -0.53, "structure_is_from": "the Materials Project"}, {"formula": "Nb5Sb4", "space_group": "I4/m", "share_of_atoms": 0.071, "formation_energy_eV_per_atom": -0.367, "structure_is_from": "the Materials Project"}], "energy_above_that_mixture_meV_per_atom": -51}, "structure": {"cell": {"a": 7.697, "b": 13.323, "c": 7.701, "beta": 109.51}, "sites": [["Mg", "4a", 0, 0.0833, 0], ["Mg", "4a", 0.0049, 0.2515, 0.5005], ["Nb", "4a", 0.0047, 0.417, 0.0015], ["Pt", "4a", 0.3651, 0.416, 0.1221], ["Pt", "4a", 0.3837, 0.2425, 0.6231], ["Pt", "4a", 0.3882, 0.0755, 0.1353], ["Sb", "4a", 0.243, 0.0849, 0.7547], ["Sb", "4a", 0.2557, 0.2465, 0.25], ["Sb", "4a", 0.2617, 0.412, 0.7486]], "relaxed_in": "r²SCAN", "before_relaxation": {"source": "a calculated one from the Open Quantum Materials Database", "space_group": "Cc", "cell": {"a": 7.731, "b": 13.377, "c": 7.724, "beta": 109.49}, "sites": [["Mg", "4a", 0, 0.0834, 0], ["Mg", "4a", 0.0037, 0.2511, 0.5003], ["Nb", "4a", 0.0034, 0.4166, 0.0005], ["Pt", "4a", 0.3661, 0.4163, 0.1224], ["Pt", "4a", 0.3819, 0.2438, 0.6231], ["Pt", "4a", 0.386, 0.0764, 0.133], ["Sb", "4a", 0.2434, 0.0846, 0.7533], ["Sb", "4a", 0.2544, 0.247, 0.2492], ["Sb", "4a", 0.2592, 0.4127, 0.7483]]}}, "notes_on_the_results": {"notes": ["With a gap as narrow as this crystal's, r²SCAN can put the wrong valley lowest, as it does in Ge.", "The formation energy is relative to hcp Mg, bcc Nb, fcc Pt and rhombohedral Sb.", "No moments survive from a start with parallel spins.", "The band gap is direct, at Γ.", "Spin–orbit coupling changes the gap by at most a third, and on average narrows the direct gaps by under a third of the least one, so the bands are taken not to be inverted by it. Its band edges weren't searched for again with spin–orbit coupling, so its gap with that may be too wide.", "Without spin–orbit coupling, a narrow gap in r²SCAN of a compound of Sb, Te, Hg or Tl can be too wide as well as too narrow."]}, "run_times": {"relaxation_and_ground_state": ["The learned potential PET-MAD, first guess at the structure, which DFT may not use (18 atoms): 11 s on 4 vCPUs (AMD EPYC).", "Our DFT code, r²SCAN single point, 2 runs (18 atoms): 22 s (32 k-points) and 46 s (3×3×3 k-mesh, spin-polarised) on 4 vCPUs (Intel Xeon).", "Our DFT code, r²SCAN single point, 2 runs (18 atoms): 15 s (96 k-points) and 22 s (128 k-points) on 16 vCPUs (AMD EPYC).", "Our DFT code, r²SCAN relaxation (18 atoms, 60 k-points, 5 steps): 18 s on 16 vCPUs (AMD EPYC).", "Our DFT code, r²SCAN single point with band energies (18 atoms, 4×4×4 k-mesh, bands at 94 k-points): 32 s on 16 vCPUs (AMD EPYC).", "Our DFT code, r²SCAN single point with band energies (18 atoms, 4×4×4 k-mesh, bands at 5 k-points): 38 s on 4 vCPUs (AMD EPYC).", "Our DFT code, r²SCAN+SOC single point with band energies (18 atoms, 32 k-points, bands at 11 k-points): 37 s on 16 vCPUs (AMD EPYC).", "Together these used 41 vCPU-minutes."]}}